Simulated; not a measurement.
{"formula": "YNiB4", "space_group": "Pbam", "property": "electric field gradients and quadrupole couplings", "method": {"name": "r²SCAN", "program": "our DFT code", "known_error": "In our tests on 74 crystals, 83 quadrupole couplings of various elements lay typically 10% from the measured ones, and within 25% four times in five, though small ones can be far off."}, "notes": ["The gradients are for atoms at rest. Vzz is the tensor's principal value of largest size. A coupling is the size of eQVzz/h, for the isotope's tabulated quadrupole moment Q (Stone, IAEA, INDC(NDS)-0833, 2021). A site's number counts its element's sites in the structure's order.", "The gradient at Ni is less sure than the known error says. In our repeats of gradients over 0.3 × 10²¹ V/m² that passed our other checks, our DFT code's and VASP's sizes differed by over a quarter at 17 of 48 sites of Ni and 12 of 44 of Ir, against 4% of all others."], "caution": "Some of these results are doubtful; see the notes after them.", "structure": {"cell": {"a": 5.903, "b": 11.448, "c": 3.413}, "sites": [["Y", "4g", 0.1268, 0.1503, 0], ["Ni", "4g", 0.133, 0.412, 0], ["B", "4h", 0.0216, 0.6903, 0.5], ["B", "4h", 0.1127, 0.5467, 0.5], ["B", "4h", 0.1388, 0.9667, 0.5], ["B", "4h", 0.2167, 0.8156, 0.5]], "relaxed_in": "r²SCAN", "starting_structure": "a guess, made by putting other elements into another crystal's structure, and relaxing or resizing it with learned potentials"}, "values": {"sites": {"Y": {"Vzz_1e21_V_per_m2": 0.86, "asymmetry": 0.82}, "Ni": {"Vzz_1e21_V_per_m2": 2.95, "asymmetry": 0.32, "isotope": "61Ni", "quadrupole_coupling_size_MHz": 11.6, "highest_NQR_line_MHz": 5.88}, "B1": {"Vzz_1e21_V_per_m2": 1.1, "asymmetry": 0.65, "Vzz_axis": "along c", "isotope": "11B", "quadrupole_coupling_size_MHz": 1.08, "highest_NQR_line_MHz": 0.577}, "B2": {"Vzz_1e21_V_per_m2": 1.55, "asymmetry": 0.01, "Vzz_axis": "along c", "isotope": "11B", "quadrupole_coupling_size_MHz": 1.52, "highest_NQR_line_MHz": 0.761}, "B3": {"Vzz_1e21_V_per_m2": 1.15, "asymmetry": 0.51, "Vzz_axis": "along c", "isotope": "11B", "quadrupole_coupling_size_MHz": 1.13, "highest_NQR_line_MHz": 0.591}, "B4": {"Vzz_1e21_V_per_m2": 1.08, "asymmetry": 0.41, "Vzz_axis": "along c", "isotope": "11B", "quadrupole_coupling_size_MHz": 1.06, "highest_NQR_line_MHz": 0.543}}}, "ground_state": {"method": "r²SCAN", "program": "our DFT code", "energy_above_hull_meV_per_atom": 63, "magnetic_order": "none"}, "notes_on_the_results": {"notes": ["By Löwdin's projections, B1's p orbital along the axis of Vzz holds 0.85 electrons, and the two across it 0.89 each on average; B2's p orbital along the axis of Vzz holds 0.83 electrons, and the two across it 0.90 each on average; B3's p orbital along the axis of Vzz holds 0.84 electrons, and the two across it 0.89 each on average. These counts move charge from anions to cations, so they compare only between sites with like neighbours, and to about 0.03 electron. In our tests an imbalance of under 0.2 electron followed the gradient poorly.", "At Y and Ni, a coarser mesh of k-points may change the gradient by up to a quarter, or by 0.04 × 10²¹ V/m² where it is small.", "Where the asymmetry is near 1, Vzz's sign and axis say little.", "The remaining notes are on the crystal's structure and ground state.", "The crystal lies 63 meV per atom above another structure of this formula, one from the Materials Project in space group I4/mmm."]}, "run_times": {"this_property": ["Our DFT code, r²SCAN single point with electric field gradients, 2 runs (24 atoms): 13 s (360 k-points) and 22 s (832 k-points) on 16 vCPUs (Intel Xeon).", "Our DFT code, r²SCAN single point (24 atoms, 360 k-points): 24 s on 16 vCPUs (Intel Xeon).", "Together these used 16 vCPU-minutes."]}}